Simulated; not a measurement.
{"formula": "FePd6Cu2", "space_group": "C2/m", "property": "magnetocrystalline anisotropy and orbital moments", "method": {"name": "r²SCAN with spin–orbit coupling, in the projected form, by second variation, summed by tetrahedra", "program": "dft", "known_error": "On 20 ferromagnetic metals in our tests, given their measured structures and orders, it had the measured easy direction for 16 and the anisotropy constant within a factor of two for 10, but another order can reverse its sign. r²SCAN has no unique form for spins that can tilt. On 60 random magnets with small cells, in the DFT code but with smearing, older PAW data and coarser k-meshes, the spin–orbit part in its multicollinear form, which we trust less, differed from the projected form's by a median of 21%, and had the other sign for 6. In the projected form, second variation came within 10% of self-consistent runs for 56 of the 58 of those that had both."}, "notes": ["The anisotropy is for 0 K, and includes the dipolar energy. We haven't tested the orbital moments against measurements.", "An element's sites are numbered as they come in the structure.", "The remaining notes are on the crystal's structure and ground state.", "r²SCAN puts the magnetic metals Cr, Fe and Co too low in energy beside many of their compounds, so one that has been made can seem unstable, most of all where that element is among its competing phases.", "r²SCAN can give a metal moments that are too large, or that the real one lacks, and can choose the wrong order."], "caution": "Some of these results are doubtful; see the notes after them.", "structure": {"cell": {"a": 8.327, "b": 3.914, "c": 7.995, "beta": 104.96}, "sites": [["Fe", "2a", 0, 0, 0], ["Pd", "4i", 0.0024, 0, 0.3205], ["Pd", "4i", 0.3338, 0, 0.4444], ["Pd", "4i", 0.338, 0, 0.1035], ["Cu", "4i", 0.3281, 0, 0.7748]], "relaxed_in": "r²SCAN", "starting_structure": "a calculated one from the Alexandria database"}, "values": {"anisotropy_constant_MJ_per_m3": 0.07, "anisotropy_energy_meV_per_magnetic_atom": 0.055, "easy_axis": "[1 0 0.44]", "hard_axis": "[−0.18 0 1]", "direction_is_clear_of_the_k_point_error": false, "spin_magnetisation_T": 0.46, "orbital_moments_μB": {"spins along [1 0 0.44]": {"Fe": 0.058, "Pd1": 0.033, "Pd2": 0.023, "Pd3": 0.027, "Cu": 0.003}, "spins along b": {"Fe": 0.064, "Pd1": 0.026, "Pd2": 0.024, "Pd3": 0.03, "Cu": 0.003}}}, "ground_state": {"method": "r²SCAN", "program": "dft", "energy_above_hull_meV_per_atom": 26, "magnetic_order": "ferromagnetic"}, "notes_on_the_results": {"notes": ["Spin–orbit coupling is added to the collinear state by second variation. In r²SCAN the spin moments within atomic spheres are Fe 3.55, Pd1 0.25, Pd2 0.19, Pd3 0.30, Cu 0.05 μB.", "The easiest direction comes out as [1 0 0.44]. Spins along b cost 0.055 meV per magnetic atom more, and along [−0.18 0 1], the hardest, 0.411. The barrier between the first two is K = 0.070 MJ/m³, to within about 0.048 from the k-points and how they are summed. K is too near its error, so which direction is easier isn't settled.", "In meV per magnetic atom, the energy along b less that along [1 0 0.44] is made of −0.0087 from spin–orbit coupling in second variation with smearing, +0.0757 from removing the smearing and −0.0121 from the dipolar fields between the atoms (without a sample's shape). Half the change in each element's spin–orbit energy is Fe −0.1010, Pd +0.0685, Cu +0.0294. That splits what two elements cause together equally between them, and would add up to the first part if second order were exact. The shares leave out what removing the smearing adds, so they are at best a rough guide to which element causes the anisotropy.", "Orbital moments are means over a site's atoms, projected on orthogonalised (Löwdin) atomic orbitals, in second variation, and positive where parallel to the atom's spin.", "The anisotropy field 2|K|/M would be 0.382 T and the hardness 0.64, but no field, magnetic hardness or energy product is given as a value, since K's sign isn't settled.", "The elements' parts nearly cancel, so second variation may be far off a self-consistent result.", "The dipolar part is summed over the spin density of the run without spin–orbit coupling. It leaves out each atom's field on itself, taking an atom to be all the points that lie nearest to it.", "In its projected form, r²SCAN sees the spin density only along the direction that is being tested, so a tilt of the spins away from that direction has no exchange field.", "The finest k-mesh has 2,400 points. The directions' energies are summed on it by tetrahedra, which have no smearing but converge more slowly with the k-mesh. The density, the spin and orbital moments and the elements' shares have a Gaussian smearing of 0.1 eV. The PAW data and the cutoff, of 561 eV, are the defaults of the DFT code.", "The remaining notes are on the crystal's structure and ground state.", "The crystal lies 26 meV per atom above another structure of this formula, one built by analogy with a form of FeNi₂Pd₆, in space group Fmmm."]}, "run_times": {"this_property": ["r²SCAN single point (9 atoms, 300 k-points, spin-polarised): 22 s on 8 vCPUs (Intel Xeon).", "NumPy and SciPy, dipolar sum over the spin density: 3 s on 8 vCPUs (Intel Xeon).", "r²SCAN single point with force-theorem magnetic anisotropy, continued from the converged state, 2 runs (9 atoms, 300 k-points, spin-polarised): 75 s and 4.2 min (2,400-point k-mesh for the non-self-consistent bands) on 8 vCPUs (Intel Xeon).", "Together these used 47 vCPU-minutes."]}}